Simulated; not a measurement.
{"formula": "Rb3K3SnI8", "space_group": "R-3m", "property": "relaxed structure and formation energy", "method": {"name": "r²SCAN+rVV10", "program": "our DFT code"}, "notes": ["A learned potential took the relaxation's first steps, and DFT finished it. No distortion of lower symmetry was looked for, except any that an order of spins or orbitals brings, so the crystal may be unstable against one.", "The values with spin–orbit coupling rest on a further run, with no atom moved. All the others leave it out. In our tests on six compounds, our DFT code and VASP differed by 0.01 eV per atom on average in the coupling's effect on the formation energy.", "The hull is built from a list of measured and predicted phases of these elements, in the same method. Most of those were relaxed by a learned potential and then loosely by DFT, which in a few left the potential's cell as it was.", "A label such as I1 counts that element's sites, in the structure's order.", "The formation energy is relative to bcc Rb, bcc K, grey Sn and solid I₂.", "Our list of phases has no other structure of this formula, so none was compared.", "The gap of a halide in r²SCAN+rVV10 is typically 25 to 35% too narrow, by our tests.", "With spin–orbit coupling a gap in r²SCAN+rVV10 is usually too narrow, so it needn't be nearer the real one than the gap without."], "values": {"formation_energy_eV_per_atom": -1.457, "energy_above_hull_meV_per_atom": 21, "cohesive_energy_eV_per_atom": 2.81, "band_gap_eV": 3.22, "gap_is_direct": false, "least_direct_gap_eV": 3.34, "density_g_per_cm3": 3.5, "volume_Å3_per_atom": 47.72, "magnetic_order": "none", "formation_energy_with_spin_orbit_eV_per_atom": -1.442, "band_gap_with_spin_orbit_eV": 3.09, "least_direct_gap_with_spin_orbit_eV": 3.21, "dimensions_of_bonding": 3, "is_polar": false, "nearest_neighbours_Å": {"Sn–I": 3.21, "K–I": 3.49, "Rb–I": 3.61}, "neighbours": {"Rb": "6 I (2 at 3.61 and 4 at 3.63 Å) [RbI₆ octahedron, angles 78 to 102°]", "K": "6 I (2 at 3.49 and 4 at 3.51 Å) [KI₆ octahedron, angles 80 to 100°]", "Sn": "6 I at 3.21 Å [SnI₆ octahedron]", "I1": "3 K at 3.49 Å and 3 Rb at 3.61 Å", "I2": "1 Sn at 3.21 Å, 2 K at 3.51 Å and 2 Rb at 3.63 Å"}, "lowest_mixture_of_other_formulas": [{"formula": "Rb4SnI6", "space_group": "R-3c", "share_of_atoms": 0.489, "formation_energy_eV_per_atom": -1.405, "structure_is_from": "Alexandria"}, {"formula": "KI", "space_group": "Fm-3m", "share_of_atoms": 0.4, "formation_energy_eV_per_atom": -1.693, "structure_is_from": "the Materials Project"}, {"formula": "RbSnI3", "space_group": "Pnma", "share_of_atoms": 0.111, "formation_energy_eV_per_atom": -1.028, "structure_is_from": "the Materials Project"}], "energy_above_that_mixture_meV_per_atom": 21}, "structure": {"cell": {"a": 9.942, "c": 25.088}, "sites": [["Rb", "9d", 0.5, 0, 0.5], ["K", "9e", 0.5, 0, 0], ["Sn", "3a", 0, 0, 0], ["I", "6c", 0, 0, 0.2541], ["I", "18h", 0.1535, 0.8465, 0.0729]], "relaxed_in": "r²SCAN+rVV10", "before_relaxation": {"source": "a calculated one from the Alexandria database", "space_group": "R-3m", "cell": {"a": 10.209, "c": 25.566}, "sites": [["Rb", "9d", 0.5, 0, 0.5], ["K", "9e", 0.5, 0, 0], ["Sn", "3a", 0, 0, 0], ["I", "6c", 0, 0, 0.254], ["I", "18h", 0.1512, 0.8488, 0.0722]]}}, "notes_on_the_results": {"notes": ["No moments survive from a start with parallel spins.", "The band gap is indirect, from the zone-boundary point k = (0, 0.5, 1) to the zone-boundary point k = (0, 0, 1.5). The least direct gap lies at the zone-boundary point k = (0.5, 0, 0.5). Here k is in the reciprocal axes of the conventional cell."], "on_the_method": {"known_error": "On compounds with a large volume per atom in our tests, it missed measured formation enthalpies by 0.06 eV per atom and volumes by 1.7% on average. Its competing phases and elements may have used any of our builds. Put on one zero, their energies agreed within 0.13 meV per atom in nine of ten, but about one magnetic run in fifty ended in another state."}}, "run_times": {"relaxation_and_ground_state": ["The learned potential PET-MAD, first guess at the structure, which DFT may not use (15 atoms): 16 s on 4 vCPUs (AMD EPYC).", "Our DFT code, r²SCAN+rVV10 single point, 2 runs (15 atoms): 18 s (2×2×2 k-mesh) and 42 s (16 k-points, spin-polarised) on 4 vCPUs (Intel Xeon).", "Our DFT code, r²SCAN+rVV10 relaxation, 2 runs (15 atoms): 10 s (16 k-points, 5 steps) and 10 s (4×4×4 k-mesh, 2 steps) on 16 vCPUs (Intel Xeon).", "Our DFT code, r²SCAN+rVV10 single point with band energies, 2 runs (15 atoms, 16 k-points): 12 s (bands at 26 k-points) and 15 s (bands at 32 k-points) on 16 vCPUs (Intel Xeon).", "Our DFT code, r²SCAN+rVV10+SOC single point with band energies, 2 runs (15 atoms, 2×2×2 k-mesh): 22 s (with a search for the band edges over many further k-points) and 25 s (bands at 9 k-points) on 16 vCPUs (Intel Xeon).", "Together these used 30 vCPU-minutes."]}}